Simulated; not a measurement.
{"formula": "C10H8BrNO2", "space_group": "P-1", "property": "spin–orbit splittings at the band edges", "method": {"name": "r²SCAN with spin–orbit coupling", "program": "dft", "known_error": "In our tests on 11 semiconductors with no atom heavier than tellurium, r²SCAN's split-off energies were typically 5% under the measured ones (in Carrier and Wei, arXiv:cond-mat/0403409), while its gaps are usually too narrow, and its spin splittings have had only one test against measurement (Sakano et al., arXiv:1205.3005)."}, "notes": ["The bands, and so the gap, were made self-consistent with spin–orbit coupling, with no atom moved.", "The crystal has an inversion, which with time reversal keeps every level twofold, so no band's spins are split.", "Coordinates of k are in the reciprocal axes of the conventional cell.", "The remaining notes are on the crystal's structure and ground state.", "In a crystal of molecules, the gap in r²SCAN+rVV10 was typically 35 to 45% narrower than by G₀W₀ in our tests."], "structure": {"cell": {"a": 5.573, "b": 9.665, "c": 9.687, "alpha": 116.5, "beta": 92.76, "gamma": 100.35}, "sites": [["C", "2i", 0.0261, 0.2775, 0.2109], ["C", "2i", 0.0203, 0.1866, 0.732], ["C", "2i", 0.0444, 0.4417, 0.7278], ["C", "2i", 0.0557, 0.6722, 0.2234], ["C", "2i", 0.0736, 0.4285, 0.201], ["C", "2i", 0.1958, 0.156, 0.6321], ["C", "2i", 0.2048, 0.8419, 0.8879], ["C", "2i", 0.2193, 0.4086, 0.625], ["C", "2i", 0.2367, 0.4685, 0.116], ["C", "2i", 0.2869, 0.2654, 0.5791], ["H", "2i", 0.0114, 0.2965, 0.3305], ["H", "2i", 0.0557, 0.8984, 0.2285], ["H", "2i", 0.1791, 0.218, 0.1788], ["H", "2i", 0.2591, 0.047, 0.593], ["H", "2i", 0.3038, 0.6636, 0.0647], ["H", "2i", 0.2986, 0.4916, 0.5836], ["H", "2i", 0.3578, 0.4007, 0.0446], ["H", "2i", 0.391, 0.0513, 0.9403], ["O", "2i", 0.2292, 0.976, 0.88], ["O", "2i", 0.3576, 0.8184, 0.9666], ["N", "2i", 0.2279, 0.6146, 0.13], ["Br", "2i", 0.4846, 0.7916, 0.5669]], "relaxed_in": "r²SCAN+rVV10", "starting_structure": "a measured one from the Crystallography Open Database"}, "values": {"r²SCAN_gap_without_the_coupling_eV": 3.03, "r²SCAN_gap_with_the_coupling_eV": 3.03, "valence_top_at": "zone-boundary point k = (0.5, 0, −0.5)", "conduction_bottom_at": "near k = (0.42, 0.25, −0.58)", "valence_spin_splitting_meV": 0, "valence_spin_splitting_coefficient_α_eV_Å": 0, "conduction_spin_splitting_meV": 0, "conduction_spin_splitting_coefficient_α_eV_Å": 0}, "ground_state": {"method": "r²SCAN+rVV10", "program": "dft", "energy_above_hull_meV_per_atom": 243, "magnetic_order": "none"}, "notes_on_the_results": {"notes": ["Without the coupling, neither edge is a threefold level that lies clear of the other bands, so no split-off energy is given.", "The remaining notes are on the crystal's structure and ground state.", "Its volume ends 6% smaller than in the measured structure from which it began. The calculation leaves out thermal and zero-point expansion."]}, "run_times": {"this_property": ["r²SCAN single point, 2 runs (44 atoms): 8 s (36 k-points) and 17 s (96 k-points) on 16 vCPUs (AMD EPYC).", "r²SCAN single point with band energies, 2 runs (44 atoms, 36 k-points): 8 s (bands at 23 k-points) and 17 s (bands at 68 k-points) on 16 vCPUs (AMD EPYC).", "r²SCAN+SOC single point with band energies (44 atoms, 36 k-points, with a search for the band edges over many further k-points): 34 s on 16 vCPUs (AMD EPYC).", "Together these used 22 vCPU-minutes."]}}